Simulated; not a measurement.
{"material": "amorphous Ti₀.₉Y₀.₁O₁.₉₅ on SiGe₃", "family": "amorphous insulators on silicon, germanium and other cubic channels", "design": {"channel": "SiGe3", "host": "Ti", "guest": "Y", "share": 0.1, "nitrogen": 0}, "what": "one periodic stack of amorphous Ti₀.₉Y₀.₁O₁.₉₅ and SiGe₃(001), with two interfaces", "formula": "Ti37Y4Ge64O96Si24", "method": "A stack is periodic, with two abrupt interfaces on SiGe₃(001), and has no native oxide, interlayer, hydrogen or fixed charge. The insulator has just enough extra anions to take the electrons of the faces' cut bonds. The channel is an unstrained, ordered cell of eight atoms, and not a random alloy. The insulator was melted and quenched between the faces by the learned potential PET-MAD, with every mass set to 25 u, under restraints that keep the channel whole, its back bonds free of anions, the anions apart and the film unpolarised. Then r²SCAN relaxed it for up to about eight steps at one k-point, with the channel's inner planes held, and lined up the two sides by the potentials at their atoms. The insulator's edges are medians over 6 cells of the glass alone, which PET-MAD quenched and r²SCAN relaxed. They are from PBE0 with 1/ε∞ of exact exchange, in one snapshot of PET-MAD's zero-point and 300 K vibrations. The channel's edges are HSE06's at r²SCAN's lattice, with the valence edge raised as spin–orbit coupling raises r²SCAN's. The code is our DFT code, but for the channel's lattice and spin–orbit shift and the glass's ε∞, which are VASP's.", "check_against_measurements": {"summary": "This method failed its check, against internal photoemission from one group on 12 channels and photoemission from seven groups on silicon. Between channels, a change in the insulator's conduction edge over the channel's valence edge was 0.68 eV off (root mean square), where 0.5 was allowed and predicting no change gives 0.70. A change of insulator was 0.69 eV off for electrons, against 0.64, and 0.87 for holes, against 0.92. Without silica, both were about twice as far off as predicting no change. Against internal photoemission, the conduction edges of insulators other than silica lay 0.5 eV too low on silicon, on average, and 0.5 eV too high on germanium. Barriers for holes were 0.7 eV too high on average, and Al₂O₃'s and HfO₂'s on silicon 0.9 to 2.3 eV too high. Nine of the alloy channels weren't compared, SiGe among them. The channel's gap, which the barrier for electrons subtracts, is unchecked, as are the density, the permittivity and the bonds.", "properties": {}}, "caveats": ["The potential feels no long-range field, and it sets where the ions near the interface end up, and so the interface's dipole. Melting eight pairs again in r²SCAN moved their mean barriers by up to 0.7 eV, and the standard errors leave that out.", "A stack has a gap if r²SCAN gives it over 0.3 eV at its one k-point. The others are averaged in, and the mean is unsound if they are the majority.", "By our own rule, a cell is partly crystallised if its cations' strongest Bragg peak is over half a perfect crystal's. Glassy ones have 0.15 to 0.4 of it, and some lie between.", "The hybrid's gaps of these glasses can miss those of real films by about 2 eV either way. Silica's is 9.9 eV against a measured 8.9 (Afanas'ev and Stesmans, 2000)."], "this_stack": {"electron_barrier_ev": 0.58, "hole_barrier_ev": 3.262, "r2scan_gap_at_one_k_point_ev": 0.671}, "mean_of_all_stacks": {"electron_barrier_ev": 0.884, "hole_barrier_ev": 2.958, "percent_with_a_gap": 100.0}, "partly_crystallised": false, "strongest_bragg_peak_of_the_cations": 0.22, "mean_atom_of_the_channel_faces": {"bonds_to_insulator_anions": 1.938, "bonds_to_insulator_cations": 0.0, "bonds_along_the_face": 0.0, "share_with_under_four_bonds": 0.062}, "largest_force_left_ev_angstrom": 0.16, "quench_ps": 14.4, "structure_from_learned_potential": {"lattice_angstrom": [[11.229, 0.0, 0.0], [0.0, 11.229, 0.0], [0.0, 0.0, 31.306]], "sites_fractional": [["Ge", 0.9875, 0.9752, 0.4371], ["Ge", 0.2858, 0.2787, 0.4559], ["Ge", 0.007, 0.5262, 0.448], ["Ge", 0.2192, 0.7341, 0.4485], ["Ge", 0.5306, 0.0064, 0.4513], ["Ge", 0.7305, 0.2283, 0.4456], ["Ge", 0.518, 0.4734, 0.4518], ["Ge", 0.7671, 0.7756, 0.4461], ["Ge", 0.375, 0.1182, 0.4094], ["Ge", 0.3845, 0.6228, 0.4115], ["Ge", 0.8751, 0.1261, 0.4008], ["Ge", 0.8689, 0.6272, 0.4012], ["Si", 0.1329, 0.3808, 0.4093], ["Si", 0.1272, 0.8652, 0.396], ["Si", 0.6291, 0.3677, 0.3989], ["Si", 0.6325, 0.8823, 0.4], ["Si", 0.2517, 0.0008, 0.3601], ["Si", 0.2543, 0.5021, 0.3629], ["Si", 0.7516, 0.0027, 0.3568], ["Si", 0.7487, 0.4981, 0.3586], ["Ge", 0.0083, 0.2576, 0.3615], ["Ge", 0.9965, 0.7459, 0.3558], ["Ge", 0.495, 0.2441, 0.3596], ["Ge", 0.5009, 0.7512, 0.3615], ["Ge", 0.1264, 0.1236, 0.3139], ["Ge", 0.3736, 0.3764, 0.3139], ["Ge", 0.1264, 0.6236, 0.3139], ["Ge", 0.3736, 0.8764, 0.3139], ["Ge", 0.6264, 0.1236, 0.3139], ["Ge", 0.8736, 0.3764, 0.3139], ["Ge", 0.6264, 0.6236, 0.3139], ["Ge", 0.8736, 0.8764, 0.3139], ["Ge", 0.0014, 0.9986, 0.268], ["Ge", 0.2486, 0.2514, 0.268], ["Ge", 0.0014, 0.4986, 0.268], ["Ge", 0.2486, 0.7514, 0.268], ["Ge", 0.5014, 0.9986, 0.268], ["Ge", 0.7486, 0.2514, 0.268], ["Ge", 0.5014, 0.4986, 0.268], ["Ge", 0.7486, 0.7514, 0.268], ["Ge", 0.3736, 0.1236, 0.2232], ["Ge", 0.3736, 0.6236, 0.2232], ["Ge", 0.8736, 0.1236, 0.2232], ["Ge", 0.8736, 0.6236, 0.2232], ["Si", 0.1264, 0.3764, 0.2232], ["Si", 0.1264, 0.8764, 0.2232], ["Si", 0.6264, 0.3764, 0.2232], ["Si", 0.6264, 0.8764, 0.2232], ["Si", 0.2486, 0.9986, 0.1793], ["Si", 0.2486, 0.4986, 0.1793], ["Si", 0.7486, 0.9986, 0.1793], ["Si", 0.7486, 0.4986, 0.1793], ["Ge", 0.0014, 0.2514, 0.1793], ["Ge", 0.0014, 0.7514, 0.1793], ["Ge", 0.5014, 0.2514, 0.1793], ["Ge", 0.5014, 0.7514, 0.1793], ["Ge", 0.1264, 0.1236, 0.1345], ["Ge", 0.3736, 0.3764, 0.1345], ["Ge", 0.1264, 0.6236, 0.1345], ["Ge", 0.3736, 0.8764, 0.1345], ["Ge", 0.6264, 0.1236, 0.1345], ["Ge", 0.8736, 0.3764, 0.1345], ["Ge", 0.6264, 0.6236, 0.1345], ["Ge", 0.8736, 0.8764, 0.1345], ["Ge", 0.9983, 0.003, 0.0893], ["Ge", 0.2427, 0.2613, 0.0853], ["Ge", 0.9963, 0.5038, 0.0866], ["Ge", 0.2546, 0.7445, 0.0901], ["Ge", 0.4994, 0.0064, 0.0875], ["Ge", 0.753, 0.2496, 0.0901], ["Ge", 0.5053, 0.4954, 0.0864], ["Ge", 0.749, 0.7516, 0.089], ["Ge", 0.3743, 0.139, 0.0405], ["Ge", 0.3771, 0.6223, 0.0414], ["Ge", 0.8862, 0.1374, 0.0436], ["Ge", 0.8609, 0.6251, 0.0407], ["Si", 0.1173, 0.387, 0.0388], ["Si", 0.1286, 0.8758, 0.0511], ["Si", 0.6516, 0.3833, 0.0444], ["Si", 0.6424, 0.8889, 0.0467], ["Si", 0.27, 0.9722, 0.0089], ["Si", 0.2213, 0.5372, 0.9967], ["Si", 0.7492, 0.0255, 0.0014], ["Si", 0.7952, 0.5094, 0.9787], ["Ge", 0.9699, 0.2793, 0.9881], ["Ge", 0.0107, 0.752, 0.0025], ["Ge", 0.5472, 0.2381, 0.0012], ["Ge", 0.5003, 0.7804, 0.005], ["Ti", 0.0241, 0.8852, 0.7773], ["Ti", 0.6261, 0.5937, 0.7751], ["Ti", 0.3332, 0.5132, 0.8059], ["O", 0.226, 0.7078, 0.5951], ["Ti", 0.7965, 0.6767, 0.6326], ["O", 0.6564, 0.4189, 0.6518], ["O", 0.493, 0.5482, 0.8019], ["O", 0.8179, 0.8637, 0.8758], ["O", 0.3531, 0.3661, 0.7657], ["O", 0.6822, 0.188, 0.8641], ["O", 0.3169, 0.7487, 0.9361], ["O", 0.9545, 0.6872, 0.6025], ["Y", 0.1672, 0.9582, 0.6804], ["Ti", 0.0765, 0.0833, 0.8488], ["Ti", 0.0925, 0.7128, 0.6301], ["Ti", 0.399, 0.0439, 0.8566], ["Ti", 0.798, 0.7299, 0.8381], ["O", 0.5119, 0.9301, 0.4982], ["O", 0.6254, 0.4867, 0.4939], ["O", 0.2983, 0.6241, 0.7576], ["Y", 0.7696, 0.8705, 0.7336], ["O", 0.9872, 0.7976, 0.9469], ["Ti", 0.979, 0.4735, 0.6924], ["O", 0.9692, 0.9479, 0.7256], ["Ti", 0.4511, 0.7962, 0.9051], ["O", 0.4172, 0.64, 0.6519], ["O", 0.655, 0.7643, 0.7939], ["O", 0.0553, 0.8699, 0.6321], ["Ti", 0.5654, 0.069, 0.7121], ["O", 0.9493, 0.4176, 0.8359], ["O", 0.1931, 0.9695, 0.9653], ["O", 0.5417, 0.2878, 0.9481], ["O", 0.9988, 0.8752, 0.5421], ["O", 0.5459, 0.0693, 0.6551], ["Ti", 0.1036, 0.3978, 0.8513], ["Ti", 0.1213, 0.2683, 0.6563], ["O", 0.815, 0.3038, 0.6957], ["O", 0.4018, 0.3798, 0.4712], ["O", 0.7843, 0.2917, 0.4937], ["O", 0.5953, 0.4243, 0.876], ["O", 0.2479, 0.0673, 0.8324], ["O", 0.6106, 0.6342, 0.7179], ["O", 0.1588, 0.4396, 0.7958], ["Ti", 0.3479, 0.768, 0.6257], ["O", 0.6405, 0.6357, 0.6249], ["O", 0.6276, 0.9973, 0.5876], ["O", 0.4591, 0.8334, 0.5877], ["O", 0.6864, 0.4368, 0.759], ["O", 0.1932, 0.2515, 0.6045], ["Ti", 0.4663, 0.0007, 0.6074], ["O", 0.1023, 0.5044, 0.8978], ["O", 0.8474, 0.5276, 0.6593], ["O", 0.3889, 0.894, 0.0041], ["O", 0.6261, 0.1271, 0.4665], ["Ti", 0.7259, 0.0697, 0.6305], ["Ti", 0.2489, 0.7674, 0.7946], ["O", 0.456, 0.0528, 0.801], ["O", 0.6357, 0.1087, 0.9899], ["O", 0.4909, 0.425, 0.6978], ["O", 0.411, 0.1267, 0.5783], ["O", 0.0373, 0.3092, 0.7182], ["O", 0.0745, 0.9659, 0.8932], ["O", 0.9032, 0.0869, 0.8733], ["O", 0.2456, 0.2351, 0.508], ["O", 0.2848, 0.5083, 0.9514], ["Ti", 0.1812, 0.6457, 0.7163], ["O", 0.8019, 0.7789, 0.6743], ["O", 0.0375, 0.6319, 0.6793], ["O", 0.8243, 0.3723, 0.993], ["O", 0.9964, 0.0531, 0.7989], ["O", 0.5809, 0.2308, 0.7276], ["Ti", 0.9211, 0.867, 0.5918], ["Ti", 0.6699, 0.3571, 0.7081], ["O", 0.7016, 0.7334, 0.4932], ["O", 0.4503, 0.6295, 0.893], ["O", 0.278, 0.6571, 0.8363], ["Ti", 0.793, 0.1266, 0.8272], ["O", 0.339, 0.9373, 0.6431], ["O", 0.4325, 0.1849, 0.8789], ["O", 0.7701, 0.5757, 0.8086], ["O", 0.1145, 0.6277, 0.4684], ["O", 0.1012, 0.2391, 0.8621], ["O", 0.1391, 0.8598, 0.8213], ["Ti", 0.1779, 0.3468, 0.7469], ["O", 0.0796, 0.0312, 0.4787], ["O", 0.3967, 0.1157, 0.7235], ["O", 0.8928, 0.5564, 0.945], ["O", 0.8862, 0.8109, 0.7904], ["O", 0.0688, 0.1248, 0.6706], ["O", 0.9103, 0.5008, 0.4919], ["O", 0.2206, 0.9461, 0.7489], ["Ti", 0.0005, 0.6367, 0.911], ["O", 0.2945, 0.4524, 0.8602], ["O", 0.2661, 0.2941, 0.6904], ["Ti", 0.6005, 0.5639, 0.9045], ["O", 0.883, 0.8777, 0.4615], ["O", 0.5495, 0.7942, 0.95], ["Ti", 0.267, 0.59, 0.8989], ["O", 0.7248, 0.0129, 0.7966], ["Ti", 0.5443, 0.8958, 0.7999], ["O", 0.404, 0.8261, 0.7926], ["O", 0.7944, 0.435, 0.5737], ["Ti", 0.8069, 0.3762, 0.6275], ["O", 0.8354, 0.2481, 0.7879], ["Ti", 0.263, 0.1711, 0.5611], ["Ti", 0.1344, 0.9312, 0.5197], ["O", 0.1073, 0.742, 0.7551], ["Ti", 0.845, 0.4284, 0.7909], ["O", 0.9929, 0.3682, 0.6413], ["Ti", 0.774, 0.44, 0.515], ["O", 0.6634, 0.5334, 0.9594], ["O", 0.1882, 0.1885, 0.7637], ["O", 0.8186, 0.9832, 0.9587], ["O", 0.9258, 0.4916, 0.7479], ["O", 0.3285, 0.9272, 0.8939], ["Ti", 0.5536, 0.5685, 0.6674], ["O", 0.8645, 0.007, 0.6139], ["O", 0.7425, 0.0537, 0.6965], ["O", 0.225, 0.7577, 0.6757], ["O", 0.2361, 0.8255, 0.494], ["O", 0.7564, 0.2203, 0.618], ["O", 0.5726, 0.9255, 0.7378], ["Y", 0.6182, 0.8321, 0.5444], ["Ti", 0.194, 0.8656, 0.9191], ["Ti", 0.5667, 0.2706, 0.8917], ["O", 0.1581, 0.4831, 0.7081], ["O", 0.5234, 0.9083, 0.8611], ["O", 0.1451, 0.7148, 0.8973], ["Ti", 0.2968, 0.0718, 0.7707], ["O", 0.7753, 0.796, 0.5857], ["O", 0.9301, 0.6626, 0.862], ["O", 0.6853, 0.6719, 0.8787], ["Y", 0.9208, 0.149, 0.7271], ["Ti", 0.412, 0.2977, 0.7182], ["O", 0.1164, 0.6354, 0.9865], ["O", 0.199, 0.0247, 0.5604], ["Ti", 0.9045, 0.9497, 0.9096]]}, "structure_after_r2scan": {"lattice_angstrom": [[11.229, 0.0, 0.0], [0.0, 11.229, 0.0], [0.0, 0.0, 31.306]], "sites_fractional": [["Ge", 0.9808, 0.973, 0.4353], ["Ge", 0.2782, 0.2764, 0.4541], ["Ge", 0.9993, 0.5221, 0.4473], ["Ge", 0.2096, 0.7325, 0.4482], ["Ge", 0.5226, 0.0072, 0.4482], ["Ge", 0.7216, 0.2257, 0.4441], ["Ge", 0.5071, 0.4705, 0.4492], ["Ge", 0.7606, 0.7751, 0.4448], ["Ge", 0.3682, 0.1179, 0.4086], ["Ge", 0.3793, 0.6255, 0.4121], ["Ge", 0.871, 0.1266, 0.4009], ["Ge", 0.8625, 0.6246, 0.4014], ["Si", 0.1275, 0.3795, 0.4093], ["Si", 0.1231, 0.8649, 0.3958], ["Si", 0.623, 0.3667, 0.3981], ["Si", 0.6289, 0.8831, 0.3993], ["Si", 0.249, 0.9986, 0.359], ["Si", 0.2516, 0.5016, 0.3629], ["Si", 0.7502, 0.0018, 0.3563], ["Si", 0.7459, 0.4954, 0.3577], ["Ge", 0.0063, 0.2558, 0.3607], ["Ge", 0.993, 0.7432, 0.3557], ["Ge", 0.4918, 0.2413, 0.3586], ["Ge", 0.4994, 0.7505, 0.3609], ["Ge", 0.1264, 0.1236, 0.3139], ["Ge", 0.3736, 0.3764, 0.3139], ["Ge", 0.1264, 0.6236, 0.3139], ["Ge", 0.3736, 0.8764, 0.3139], ["Ge", 0.6264, 0.1236, 0.3139], ["Ge", 0.8736, 0.3764, 0.3139], ["Ge", 0.6264, 0.6236, 0.3139], ["Ge", 0.8736, 0.8764, 0.3139], ["Ge", 0.0014, 0.9986, 0.268], ["Ge", 0.2486, 0.2514, 0.268], ["Ge", 0.0014, 0.4986, 0.268], ["Ge", 0.2486, 0.7514, 0.268], ["Ge", 0.5014, 0.9986, 0.268], ["Ge", 0.7486, 0.2514, 0.268], ["Ge", 0.5014, 0.4986, 0.268], ["Ge", 0.7486, 0.7514, 0.268], ["Ge", 0.3736, 0.1236, 0.2232], ["Ge", 0.3736, 0.6236, 0.2232], ["Ge", 0.8736, 0.1236, 0.2232], ["Ge", 0.8736, 0.6236, 0.2232], ["Si", 0.1264, 0.3764, 0.2232], ["Si", 0.1264, 0.8764, 0.2232], ["Si", 0.6264, 0.3764, 0.2232], ["Si", 0.6264, 0.8764, 0.2232], ["Si", 0.2486, 0.9986, 0.1793], ["Si", 0.2486, 0.4986, 0.1793], ["Si", 0.7486, 0.9986, 0.1793], ["Si", 0.7486, 0.4986, 0.1793], ["Ge", 0.0014, 0.2514, 0.1793], ["Ge", 0.0014, 0.7514, 0.1793], ["Ge", 0.5014, 0.2514, 0.1793], ["Ge", 0.5014, 0.7514, 0.1793], ["Ge", 0.1264, 0.1236, 0.1345], ["Ge", 0.3736, 0.3764, 0.1345], ["Ge", 0.1264, 0.6236, 0.1345], ["Ge", 0.3736, 0.8764, 0.1345], ["Ge", 0.6264, 0.1236, 0.1345], ["Ge", 0.8736, 0.3764, 0.1345], ["Ge", 0.6264, 0.6236, 0.1345], ["Ge", 0.8736, 0.8764, 0.1345], ["Ge", 0.0041, 0.997, 0.0892], ["Ge", 0.2436, 0.2595, 0.0877], ["Ge", 0.9954, 0.5031, 0.0863], ["Ge", 0.2575, 0.741, 0.0904], ["Ge", 0.4971, 0.0046, 0.088], ["Ge", 0.7576, 0.2428, 0.0906], ["Ge", 0.509, 0.4963, 0.0842], ["Ge", 0.7454, 0.7558, 0.0905], ["Ge", 0.3649, 0.1322, 0.0423], ["Ge", 0.3745, 0.6216, 0.0386], ["Ge", 0.8891, 0.1288, 0.0425], ["Ge", 0.8614, 0.6361, 0.0427], ["Si", 0.119, 0.3773, 0.0401], ["Si", 0.1379, 0.8717, 0.0497], ["Si", 0.6458, 0.3613, 0.0426], ["Si", 0.6351, 0.8851, 0.0459], ["Si", 0.2692, 0.9734, 0.0052], ["Si", 0.219, 0.525, 0.9964], ["Si", 0.7434, 0.0198, 0.0026], ["Si", 0.7706, 0.5332, 0.9843], ["Ge", 0.9818, 0.2716, 0.9915], ["Ge", 0.0188, 0.742, 0.0061], ["Ge", 0.5319, 0.2206, 0.0023], ["Ge", 0.489, 0.7851, 0.0031], ["Ti", 0.9888, 0.8692, 0.7766], ["Ti", 0.5924, 0.5862, 0.7753], ["Ti", 0.3021, 0.4909, 0.8014], ["O", 0.1918, 0.7018, 0.5922], ["Ti", 0.7614, 0.6682, 0.6321], ["O", 0.6223, 0.4099, 0.651], ["O", 0.4584, 0.5338, 0.8007], ["O", 0.7847, 0.8543, 0.874], ["O", 0.3159, 0.3486, 0.7624], ["O", 0.6342, 0.209, 0.8591], ["O", 0.2852, 0.7773, 0.9492], ["O", 0.9191, 0.6781, 0.6012], ["Y", 0.1368, 0.9456, 0.6791], ["Ti", 0.0477, 0.0688, 0.8466], ["Ti", 0.0593, 0.7031, 0.6275], ["Ti", 0.3603, 0.0334, 0.8566], ["Ti", 0.7751, 0.7153, 0.841], ["O", 0.4933, 0.9303, 0.4949], ["O", 0.6168, 0.4886, 0.4909], ["O", 0.2662, 0.6066, 0.7541], ["Y", 0.7329, 0.8579, 0.7349], ["O", 0.9928, 0.7843, 0.9499], ["Ti", 0.9454, 0.4604, 0.6903], ["O", 0.9315, 0.9336, 0.7256], ["Ti", 0.4008, 0.7998, 0.9085], ["O", 0.3825, 0.6312, 0.6502], ["O", 0.6189, 0.7542, 0.7939], ["O", 0.0203, 0.8597, 0.632], ["Ti", 0.5325, 0.0541, 0.7117], ["O", 0.9031, 0.4071, 0.8361], ["O", 0.1802, 0.9841, 0.9642], ["O", 0.5154, 0.2667, 0.9485], ["O", 0.9668, 0.8732, 0.5432], ["O", 0.5117, 0.0469, 0.6548], ["Ti", 0.0541, 0.3822, 0.8486], ["Ti", 0.0831, 0.2516, 0.6527], ["O", 0.7767, 0.2892, 0.695], ["O", 0.3954, 0.374, 0.4703], ["O", 0.7735, 0.2909, 0.4924], ["O", 0.5368, 0.4398, 0.8886], ["O", 0.2097, 0.0589, 0.8297], ["O", 0.5735, 0.6213, 0.7181], ["O", 0.1209, 0.4152, 0.795], ["Ti", 0.3154, 0.7589, 0.6228], ["O", 0.6063, 0.6251, 0.6253], ["O", 0.5944, 0.9891, 0.5858], ["O", 0.4259, 0.8245, 0.5846], ["O", 0.6504, 0.4257, 0.7586], ["O", 0.1558, 0.2411, 0.6012], ["Ti", 0.4332, 0.9896, 0.605], ["O", 0.0767, 0.4844, 0.8955], ["O", 0.8143, 0.516, 0.6583], ["O", 0.4009, 0.9184, 0.9954], ["O", 0.6193, 0.1241, 0.4658], ["Ti", 0.6889, 0.0593, 0.6296], ["Ti", 0.2106, 0.7444, 0.7943], ["O", 0.4156, 0.0362, 0.8004], ["O", 0.6357, 0.1066, 0.9886], ["O", 0.4498, 0.4132, 0.6946], ["O", 0.3823, 0.1245, 0.5801], ["O", 0.9992, 0.2954, 0.7154], ["O", 0.0331, 0.9594, 0.8928], ["O", 0.854, 0.0864, 0.8709], ["O", 0.2339, 0.2279, 0.5059], ["O", 0.2728, 0.4978, 0.9488], ["Ti", 0.1488, 0.6325, 0.7136], ["O", 0.7672, 0.7655, 0.6753], ["O", 0.0088, 0.6158, 0.6757], ["O", 0.7528, 0.4025, 0.008], ["O", 0.9666, 0.0342, 0.7983], ["O", 0.5426, 0.2199, 0.7236], ["Ti", 0.8869, 0.8588, 0.5917], ["Ti", 0.6347, 0.3475, 0.7064], ["O", 0.6923, 0.7393, 0.4924], ["O", 0.399, 0.6432, 0.8912], ["O", 0.2257, 0.6216, 0.8316], ["Ti", 0.7465, 0.1325, 0.8261], ["O", 0.3053, 0.9248, 0.6407], ["O", 0.3925, 0.1741, 0.8797], ["O", 0.7395, 0.5672, 0.8071], ["O", 0.1075, 0.6231, 0.4671], ["O", 0.0591, 0.2254, 0.8601], ["O", 0.104, 0.8405, 0.8203], ["Ti", 0.1391, 0.3284, 0.7444], ["O", 0.0638, 0.0266, 0.4801], ["O", 0.3608, 0.1018, 0.7217], ["O", 0.877, 0.5419, 0.9498], ["O", 0.8522, 0.7941, 0.7906], ["O", 0.0325, 0.1089, 0.6685], ["O", 0.8999, 0.4983, 0.4912], ["O", 0.1905, 0.929, 0.7473], ["Ti", 0.9891, 0.6231, 0.915], ["O", 0.2818, 0.4268, 0.8571], ["O", 0.227, 0.2766, 0.6871], ["Ti", 0.5587, 0.5867, 0.9122], ["O", 0.8816, 0.8708, 0.4595], ["O", 0.5234, 0.7657, 0.9463], ["Ti", 0.2434, 0.5525, 0.8931], ["O", 0.6912, 0.0136, 0.7954], ["Ti", 0.5031, 0.8788, 0.8017], ["O", 0.3676, 0.8018, 0.796], ["O", 0.7672, 0.4294, 0.5728], ["Ti", 0.7733, 0.3658, 0.6252], ["O", 0.804, 0.2403, 0.7851], ["Ti", 0.2368, 0.1638, 0.5589], ["Ti", 0.1082, 0.9221, 0.5201], ["O", 0.0734, 0.7266, 0.753], ["Ti", 0.807, 0.4202, 0.7879], ["O", 0.9535, 0.3534, 0.6394], ["Ti", 0.7614, 0.4384, 0.5128], ["O", 0.6416, 0.5623, 0.9639], ["O", 0.1472, 0.1693, 0.7594], ["O", 0.8067, 0.9705, 0.9593], ["O", 0.8917, 0.4818, 0.7459], ["O", 0.2766, 0.9113, 0.8881], ["Ti", 0.5172, 0.5579, 0.6669], ["O", 0.8288, 0.9974, 0.6154], ["O", 0.7054, 0.0409, 0.6968], ["O", 0.1913, 0.7462, 0.6733], ["O", 0.2139, 0.8193, 0.4957], ["O", 0.7178, 0.2104, 0.6167], ["O", 0.535, 0.9133, 0.7395], ["Y", 0.5889, 0.8261, 0.5404], ["Ti", 0.1555, 0.8557, 0.9256], ["Ti", 0.5184, 0.2776, 0.8921], ["O", 0.1225, 0.4677, 0.7074], ["O", 0.4841, 0.9057, 0.8626], ["O", 0.1383, 0.6924, 0.9006], ["Ti", 0.2615, 0.0573, 0.7685], ["O", 0.7393, 0.7877, 0.5863], ["O", 0.9051, 0.6543, 0.8681], ["O", 0.6529, 0.6593, 0.8773], ["Y", 0.8842, 0.134, 0.7265], ["Ti", 0.3743, 0.283, 0.7138], ["O", 0.105, 0.6132, 0.9879], ["O", 0.1778, 0.015, 0.5599], ["Ti", 0.867, 0.9559, 0.9051]]}, "definitions": "The barrier for holes is the channel's valence edge less the insulator's, and that for electrons is the insulator's conduction edge less the channel's. By our own rule, the glass's valence edge passes over one filled level for every 20 anions, which in oxides usually puts it 0.2 to 0.7 eV under the highest, and with nitrogen can put it further. Its conduction edge passes over up to as many empty levels that are spread over fewer than ten atoms.", "run_times": ["r²SCAN and HSE06 on the channel's crystal in our DFT code (8 atoms): 227 s on 16 vCPUs (AMD EPYC).", "melt, quench and vibrations of the glass with PET-MAD, 6 runs (106 atoms): 1,101 to 1,842 s each on 4 vCPUs (AMD EPYC, Intel Xeon).", "r²SCAN relaxation of the glass in our DFT code, 6 runs (106 atoms): 194 to 820 s each on 16 vCPUs (Intel Xeon).", "levels of the glass in our DFT code, once with HSE06 and twice with dielectric-dependent PBE0, 6 runs (106 atoms): 251 to 844 s each on 16 vCPUs (AMD EPYC, Intel Xeon).", "melt and quench of the insulator on the channel with PET-MAD, 10 runs (225 atoms): 812 to 1,504 s each on 16 vCPUs (AMD EPYC, Intel Xeon).", "r²SCAN relaxation of the stack in our DFT code, 10 runs (225 atoms): 201 to 910 s each on 16 vCPUs (AMD EPYC, Intel Xeon)."]}